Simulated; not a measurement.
{"formula": "YB3O6", "space_group": "Pca2_1", "property": "electric field gradients and quadrupole couplings", "method": {"name": "r²SCAN", "program": "dft", "known_error": "In our tests on 74 crystals, 83 quadrupole couplings of various elements lay typically 10% from the measured ones, and within 25% four times in five, though small ones can be far off."}, "notes": ["The gradients are for atoms at rest. Vzz is the tensor's principal value of largest size. A coupling is the size of eQVzz/h, for the isotope's tabulated quadrupole moment Q (Stone, IAEA, INDC(NDS)-0833, 2021). A site's number counts its element's sites in the structure's order.", "The remaining notes are on the crystal's structure and ground state.", "The gap in r²SCAN is typically 20 to 30% too narrow, by our tests."], "caution": "Some of these results are doubtful; see the notes after them.", "structure": {"cell": {"a": 18.208, "b": 4.387, "c": 4.231}, "sites": [["Y", "4a", 0.1646, 0.1899, 0], ["B", "4a", 0.0014, 0.8239, 0.0903], ["B", "4a", 0.074, 0.6722, 0.5634], ["B", "4a", 0.2126, 0.6505, 0.5191], ["O", "4a", 0.0152, 0.8651, 0.7316], ["O", "4a", 0.0629, 0.3557, 0.651], ["O", "4a", 0.069, 0.7278, 0.2263], ["O", "4a", 0.1458, 0.771, 0.6703], ["O", "4a", 0.2093, 0.3216, 0.5137], ["O", "4a", 0.2224, 0.7623, 0.1973]], "relaxed_in": "r²SCAN", "starting_structure": "a calculated one from the Alexandria database"}, "values": {"sites": {"Y": {"Vzz_1e21_V_per_m2": -11.6, "asymmetry": 0.28}, "B1": {"Vzz_1e21_V_per_m2": -0.91, "asymmetry": 0.8, "Vzz_axis": "at 28° to its shortest bond (to O)", "isotope": "11B", "quadrupole_coupling_size_MHz": 0.894, "highest_NQR_line_MHz": 0.493}, "B2": {"Vzz_1e21_V_per_m2": 0.8, "asymmetry": 0.07, "Vzz_axis": "towards a neighbouring O", "isotope": "11B", "quadrupole_coupling_size_MHz": 0.782, "highest_NQR_line_MHz": 0.391}, "B3": {"Vzz_1e21_V_per_m2": -0.37, "asymmetry": 0.7, "Vzz_axis": "towards a neighbouring O", "isotope": "11B", "quadrupole_coupling_size_MHz": 0.361, "highest_NQR_line_MHz": 0.195}, "O1": {"Vzz_1e21_V_per_m2": -12.1, "asymmetry": 0.17, "isotope": "17O", "quadrupole_coupling_size_MHz": 7.47, "highest_NQR_line_MHz": 2.23}, "O2": {"Vzz_1e21_V_per_m2": 8.96, "asymmetry": 0.84, "isotope": "17O", "quadrupole_coupling_size_MHz": 5.55, "highest_NQR_line_MHz": 1.51}, "O3": {"Vzz_1e21_V_per_m2": 8.64, "asymmetry": 0.61, "isotope": "17O", "quadrupole_coupling_size_MHz": 5.35, "highest_NQR_line_MHz": 1.51}, "O4": {"Vzz_1e21_V_per_m2": 8.68, "asymmetry": 0.94, "isotope": "17O", "quadrupole_coupling_size_MHz": 5.37, "highest_NQR_line_MHz": 1.44}, "O5": {"Vzz_1e21_V_per_m2": 5.12, "asymmetry": 0.11, "isotope": "17O", "quadrupole_coupling_size_MHz": 3.17, "highest_NQR_line_MHz": 0.948}, "O6": {"Vzz_1e21_V_per_m2": 7.39, "asymmetry": 0.94, "isotope": "17O", "quadrupole_coupling_size_MHz": 4.57, "highest_NQR_line_MHz": 1.22}}}, "ground_state": {"method": "r²SCAN", "program": "dft", "energy_above_hull_meV_per_atom": 18, "magnetic_order": "none"}, "notes_on_the_results": {"notes": ["By Löwdin's projections, B1's p orbital along the axis of Vzz holds 0.62 electrons, and the two across it 0.57 each on average; B2's p orbital along the axis of Vzz holds 0.57 electrons, and the two across it 0.60 each on average; B3's p orbital along the axis of Vzz holds 0.62 electrons, and the two across it 0.60 each on average. These counts move charge from anions to cations, so they compare only between sites with like neighbours, and to about 0.03 electron. In our tests an imbalance of under 0.2 electron followed the gradient poorly.", "Where the asymmetry is near 1, Vzz's sign and axis say little.", "The remaining notes are on the crystal's structure and ground state.", "The crystal lies 18 meV per atom above another structure of this formula, one built by analogy in space group Pbcn."]}, "run_times": {"this_property": ["r²SCAN single point with electric field gradients (40 atoms, 140 k-points): 17 s on 16 vCPUs (Intel Xeon).", "r²SCAN single point (40 atoms, 140 k-points): 33 s on 16 vCPUs (Intel Xeon).", "Together these used 13 vCPU-minutes."]}}